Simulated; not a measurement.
{"formula": "IrBiAs", "space_group": "P2_1/c", "property": "relaxed structure and formation energy", "method": {"name": "r²SCAN", "program": "dft", "known_error": "On compounds other than oxides and halides in our tests, it missed measured formation enthalpies by 0.06 eV per atom and volumes by 1.6% on average. Its competing phases and elements may have used any of our builds. Put on one zero, their energies agreed within 0.13 meV per atom in nine of ten, but about one magnetic run in fifty ended in another state."}, "notes": ["A learned potential took the relaxation's first steps, and DFT finished it. No distortion of lower symmetry was looked for, except any that an order of spins or orbitals brings, so the crystal may be unstable against one.", "The values with spin–orbit coupling rest on a further run, with no atom moved. All the others leave it out. In our tests on four compounds of Pb, formation energies lay 0.12 eV per atom below measured enthalpies on average without the coupling, and 0.03 below with it.", "The hull is built from a list of measured and predicted phases of these elements, in the same method. Most of those were relaxed by a learned potential and then loosely by DFT, which in a few left the potential's cell as it was.", "In our tests the cohesive energies of 22 transition metals missed by 0.4 eV per atom on average, and a compound carries its elements' errors in proportion.", "Without spin–orbit coupling, which lowers free atoms of Tl, Pb, Bi and Po, the cohesive energy is too high.", "The formation energy is relative to fcc Ir, rhombohedral Bi and black As (not its usual form).", "Our list of phases has no other structure of this formula, so none was compared.", "Without spin–orbit coupling, the gap in r²SCAN of a compound of Pb, Bi or Po can be far wider than the real one, as it is in PbTe and Bi₂Te₃."], "caution": "Some of these results are doubtful; see the notes after them.", "values": {"formation_energy_eV_per_atom": -0.332, "energy_above_hull_meV_per_atom": 0, "cohesive_energy_eV_per_atom": 4.42, "band_gap_eV": 0.19, "gap_is_direct": false, "least_direct_gap_eV": 0.4, "density_g_per_cm3": 12.43, "volume_Å3_per_atom": 21.19, "magnetic_order": "none", "formation_energy_with_spin_orbit_eV_per_atom": -0.284, "band_gap_with_spin_orbit_eV": 0.16, "least_direct_gap_with_spin_orbit_eV": 0.3, "dimensions_of_bonding": 3, "is_polar": false, "nearest_neighbours_Å": {"Ir–As": 2.45, "Ir–Bi": 2.76}, "neighbours": {"Ir": "3 As (1 at 2.45 and 2 at 2.46 Å), 3 Bi (1 at 2.76, 1 at 2.77 and 1 at 2.78 Å) and 1 Ir at 2.92 Å", "Bi": "3 Ir (1 at 2.76, 1 at 2.77 and 1 at 2.78 Å) and 2 As at 2.77 and 3.43 Å [1 more As at 3.55 Å]", "As": "3 Ir (1 at 2.45 and 2 at 2.46 Å) and 2 Bi at 2.77 and 3.43 Å"}, "shortest_distances_of_other_pairs_Å": {"Bi–Bi": 3.58}, "lowest_mixture_of_other_formulas": [{"formula": "IrAs2", "space_group": "P2_1/c", "share_of_atoms": 0.5, "formation_energy_eV_per_atom": -0.555, "structure_is_from": "the Materials Project"}, {"formula": "IrBi2", "space_group": "P2_1/c", "share_of_atoms": 0.5, "formation_energy_eV_per_atom": -0.058, "structure_is_from": "the Materials Project"}], "energy_above_that_mixture_meV_per_atom": -25}, "structure": {"cell": {"a": 6.546, "b": 6.465, "c": 6.573, "beta": 113.89}, "sites": [["Ir", "4e", 0.2051, 0.0162, 0.2018], ["Bi", "4e", 0.3464, 0.6293, 0.1345], ["As", "4e", 0.1484, 0.139, 0.8288]], "relaxed_in": "r²SCAN", "before_relaxation": {"source": "a calculated one from the Alexandria database", "space_group": "P2_1/c", "cell": {"a": 6.601, "b": 6.52, "c": 6.635, "beta": 113.99}, "sites": [["Ir", "4e", 0.2045, 0.0165, 0.2005], ["Bi", "4e", 0.3468, 0.63, 0.1337], ["As", "4e", 0.1484, 0.1398, 0.8284]]}}, "notes_on_the_results": {"notes": ["With a gap as narrow as this crystal's, r²SCAN can put the wrong valley lowest, as it does in Ge.", "Through its 3 As, Ir shares an edge with 1 Ir, and corners with 4 Ir (Ir–As–Ir 128 to 130°). That count leaves out Bi.", "The relaxed crystal is itself among the listed phases, one from Alexandria.", "No moments survive from a start with parallel spins.", "The band gap is indirect, from a point near k = (0.44, 0, −0.26) to a point near k = (0.42, 0.46, −0.56). The least direct gap lies at a point near k = (0.58, 0.47, −0.42). Here k is in the reciprocal axes of the conventional cell.", "Spin–orbit coupling changes the gap by at most a third, and on average narrows the direct gaps by under a third of the least one, so the bands are taken not to be inverted by it."]}, "run_times": {"relaxation_and_ground_state": ["The learned potential PET-MAD, first guess at the structure, which DFT may not use (12 atoms): 12 s on 4 vCPUs (Intel Xeon).", "r²SCAN single point, 3 runs (12 atoms): from 13 s (48 k-points) to 25 s (144 k-points) on 4 vCPUs (AMD EPYC), summing to 57 s.", "r²SCAN single point (12 atoms, 192 k-points): 11 s on 16 vCPUs (AMD EPYC).", "r²SCAN relaxation (12 atoms, 72 k-points, 9 steps): 19 s on 16 vCPUs (AMD EPYC).", "r²SCAN single point with band energies, 2 runs (12 atoms, 96 k-points): 12 s (bands at 70 k-points) and 17 s (bands at 162 k-points) on 16 vCPUs (AMD EPYC).", "r²SCAN single point with band energies, 2 runs (12 atoms, 96 k-points, bands at 34 k-points): 22 to 26 s each on 4 vCPUs (AMD EPYC).", "r²SCAN+SOC single point with band energies, 2 runs (12 atoms, 48 k-points): 19 s (with a search for the band edges over many further k-points) and 20 s (bands at 16 k-points) on 16 vCPUs (AMD EPYC).", "Together these used 34 vCPU-minutes."]}}